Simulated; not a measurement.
{"formula": "Y6Ir5", "space_group": "Immm", "property": "optical response and colour of a metal", "method": {"name": "r²SCAN", "program": "dft", "known_error": "In our tests on 21 metals, its reflectance near 633 nm missed the measured one by 4 percentage points in the median, but by 19 to 28 in copper, TiN and AuAl₂, and in an earlier test by 38 in VN."}, "notes": ["The spectrum is that of independent particles, without local fields or spin–orbit coupling. The free electrons' damping isn't calculated, but taken as 0.1 eV. The transitions between bands are smeared by 0.1 eV, and their lifetimes, which would smooth peaks and dips, are left out.", "A reflectance is a flat surface's at normal incidence, and the colour is that of its mirror reflection in daylight. They and ε are means over polarisations. The film is free-standing and has that mean ε, and the sunlight is AM1.5G. The sphere is far smaller than the wavelength, and a value for a range is a mean over photon energy.", "The lowest plasmon is taken as the first energy at which ε₁ rises through zero with an ε₂ under 2, or under 5 if that zero is sharp. The strongest peak of energy loss can lie far higher. Over 8 eV ε₁ often grazes zero, so the plasmon can be many eV wide, and another zero could have counted. Its energy hasn't been tested against measurement."], "values": {"unscreened_plasma_energy_of_free_electrons_eV": 3.97, "least_unscreened_plasma_energy_over_polarisations_eV": 3.53, "polarisation_of_plasmon_and_onset": "along c", "lowest_plasmon_eV": 11.21, "interband_onset_eV": null, "reflectance_percent": {"450 nm": 38, "550 nm": 44, "633 nm": 57, "650 nm": 60}, "permittivity_at_633_nm": {"ε1": -5.7, "ε2": 9.8}, "interband_ε2": {"0.5 eV": 71, "0.75 eV": 52, "1 eV": 50, "1.25 eV": 39, "1.5 eV": 21, "2 eV": 9.4, "3 eV": 9.9, "5 eV": 11}, "plasmonic_quality_−ε1/ε2_at_633_nm": 0.58, "colour_CIELAB": {"L*": 73, "a*": 8, "b*": 9, "C*": 12}, "sunlight_absorbed_by_an_opaque_piece_percent": 40, "daylight_through_a_10_nm_film_percent": 43, "width_of_hyperbolic_range_eV": 0.0, "absorption_of_a_small_sphere_in_water_um2_per_um3": {"400 to 700 nm": 22, "700 to 1350 nm": 4.8}, "mean_interband_ε2_from_800_to_2500_nm": 45}, "structure": {"cell": {"a": 4.845, "b": 6.708, "c": 14.576}, "sites": [["Y", "4g", 0, 0.2521, 0], ["Y", "8l", 0, 0.248, 0.3341], ["Ir", "2b", 0, 0.5, 0.5], ["Ir", "4i", 0, 0, 0.1658], ["Ir", "4j", 0.5, 0, 0.3319]], "relaxed_in": "r²SCAN", "starting_structure": "a calculated one from the Alexandria database"}, "ground_state": {"method": "r²SCAN", "program": "dft", "energy_above_hull_meV_per_atom": 11, "magnetic_order": "none"}, "notes_on_the_results": {"notes": ["The free electrons' plasma energy is 3.97 eV (3.5 along a, 4.1 along b and 4.2 along c). The plasmon is given for light polarised along c, where the crystal conducts best. That polarisation's ε₁ first rises through zero at 2.26 eV, but with an ε₂ of 9.5 that is too damped to count as a plasmon. The lowest zero that is sharp, or has little loss, is the plasmon at 11.21 eV.", "Up to 8 eV, the mean ε₂ of the transitions between bands has a local peak of 13 at 4.5 eV. For light polarised along c, the ε₂ of the transitions between bands is already over 1 at 0.3 eV, the lowest energy that is looked at, so no onset is given. A clear window, in which it stays under 1 just above the plasmon, is looked for only where the plasmon lies under 5 eV.", "At 633 nm, by axis, ε is −9.1 + 9.6i along a, −3.5 + 9.7i along b and −4.4 + 10i along c. Depending on the polarisation, it reflects 66% along a, 51% along b and 54% along c, a contrast of 15 points.", "Between 0.5 and 5 eV, a small sphere of it in water absorbs with its most prominent peak at 2.32 eV, where its cross-section for each volume is 26 μm² per μm³ and ε is −2.7 + 7.5i for the polarisation that absorbs most. By 5 eV that cross-section has risen further, to 44. The sphere's plasmon needs ε₁ near −3.5 and a small ε₂.", "From 0.51 eV to 1.04 eV, ε₁ is negative for one polarisation and positive for another, and that is the widest of several such stretches. But to count as hyperbolic it has to be larger in size than ε₂ in both, and no such range is 0.05 eV wide. Within that stretch it comes nearest at 0.88 eV, where ε is 14 + 61i along a, −30 + 44i along b and −4.8 + 45i along c."]}, "run_times": {"this_property": ["r²SCAN single point with independent-particle optics (11 atoms, 243 k-points, 200 bands, k·p interpolation between the k-points): 3.3 min on 4 vCPUs (AMD EPYC)."]}}